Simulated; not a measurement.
{"formula": "Rb2AgMoBr6", "space_group": "R-3m", "property": "orbital make-up of the electronic states", "method": {"name": "r²SCAN+U+rVV10 (U = 2.7 eV on Mo), with Löwdin's projections of the states", "program": "our DFT code", "known_error": "In our tests on eleven compounds of Cr to Ni, VASP's U, which acts on other orbitals than our DFT code's, gave the d states 1 to 9 points more of the valence edge, in one made the lowest empty state another band's, and moved the d states' centre up by up to 0.4 eV and the anion's p down by up to 0.6 in the five where those were compared, while another choice of orbitals often changes a share by 10 to 60% of itself."}, "notes": ["Our DFT code projects the states on free atoms' orbitals, made orthogonal by Löwdin's method, and our own script averages over energy, so counts and shares are approximate.", "A shell's centre is the mean energy of the middle 80% of its filled states, over all its element's atoms, and its marks are the means around their 10% and 90% points. Its count includes its share of the bonds, so a formally empty shell has one too.", "Energies are from the valence-band top, and states are counted down to −12 eV, or −17 for Rb 4p, Mo 4d and Br 4p. A shell may have gaps between its marks, so its centre is a mean and needn't be a level. Weight in a distant band can pull a mark far out, and the centre too.", "The U lowers the filled states of the shell that it acts on and raises the empty ones, so these figures depend on its size.", "The shares of the highest filled and the lowest empty state are means over any states that are degenerate with them. Those within 0.3 eV can differ, since a flatter band nearby can outweigh that state.", "The rest of the states lies in shells that aren't named, such as most elements' outer s, or in no orbital, as between the atoms. Most metals' empty p shells aren't projected on, so their neighbours' counts and shares take in part of that weight.", "These states are calculated without spin–orbit coupling, which would split Br 4p and Rb 4p.", "The remaining notes are on the crystal's structure and ground state.", "r²SCAN+U+rVV10 can choose the wrong magnetic order, or give one to a crystal that really has none."], "caution": "The crystal's structure or ground state is in some doubt; see the notes after the results.", "values": {"filled_shells": {"Rb 4p": {"electrons_per_atom": 6.0, "centre_eV": -10.02, "lower_mark_eV": -10.1, "upper_mark_eV": -9.9}, "Ag 4d": {"electrons_per_atom": 9.9, "centre_eV": -2.27, "lower_mark_eV": -3.7, "upper_mark_eV": -0.5}, "Mo 4d": {"electrons_per_atom": 4.6, "centre_eV": -2.72, "lower_mark_eV": null, "upper_mark_eV": -0.5}, "Br 4p": {"electrons_per_atom": 5.5, "centre_eV": -2.09, "lower_mark_eV": -3.8, "upper_mark_eV": -0.6}}, "shares_within_0.3_eV_of_the_valence_band_top_percent": {"Br 4p": 63, "Ag 4d": 31, "Mo 4d": 4, "the rest": 2}, "shares_within_0.3_eV_of_the_conduction_band_bottom_percent": {"Mo 4d": 52, "Br 4p": 22, "Ag 4d": 1, "the rest": 25}, "shares_of_the_highest_filled_state_percent": {"Br 4p": 65, "Ag 4d": 29, "Mo 4d": 5, "the rest": 1}, "shares_of_the_lowest_empty_state_percent": {"Mo 4d": 53, "Br 4p": 19, "the rest": 28}}, "structure": {"cell": {"a": 7.522, "c": 38.529}, "sites": [["Rb", "6c", 0, 0, 0.1239], ["Rb", "6c", 0, 0, 0.2961], ["Ag", "6c", 0, 0, 0.4161], ["Mo", "3a", 0, 0, 0], ["Mo", "3b", 0, 0, 0.5], ["Br", "18h", 0.1625, 0.8375, 0.0397], ["Br", "18h", 0.168, 0.832, 0.4617]], "relaxed_in": "r²SCAN+U+rVV10 (U = 2.7 eV on Mo)", "starting_structure": "a calculated one from the Alexandria database"}, "ground_state": {"method": "r²SCAN+U+rVV10", "program": "our DFT code", "energy_above_hull_meV_per_atom": 10, "magnetic_order": "antiferromagnetic"}, "notes_on_the_results": {"notes": ["Part of Mo 4d lies far down, among the s bands, which pull its lower mark down to −5.4 eV, so that isn't given as a value.", "The highest energy at which Rb 4p holds most of the states is −9.91 eV, and the next band begins 5.05 eV above that.", "The remaining notes are on the crystal's structure and ground state.", "The gap in r²SCAN+U+rVV10 may be too narrow, but a U on Mo or W can also open a gap in a crystal that is really a metal."]}, "run_times": {"this_property": ["Our DFT code, r²SCAN+U+rVV10 single point with density of states (40 atoms, 36 k-points, 200-point k-mesh for the density of states, spin-polarised): 8.4 min on 16 vCPUs (Intel Xeon)."]}}